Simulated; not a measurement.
{"title": "Selective deposition: binding and first reactions of Hf(NO₃)₄ [tetrakis(nitrato)hafnium] on TiN(111), with a full layer of O in the places of the next N, and H on one O in three", "notation": "A star marks what is bound to the surface. NO₃ is nitrato.", "series": [{"series": "Selective deposition: Hf(NO₃)₄ [tetrakis(nitrato)hafnium] on each surface", "what_changes": "the surface"}, {"series": "Selective deposition: each precursor on TiN(111), with a full layer of O in the places of the next N, and H on one O in three", "what_changes": "the precursor"}], "method": {"slab": "The slab was cut from the bulk crystal, with 7 atomic layers, of which 4 are Ti. The lowest 3 are held at the bulk's places. A held layer of O covers its back. For this record DFT relaxed all but the 48 held atoms of the slab's 112 (Ti₄₈N₃₆H₄O₂₄), in a periodic cell of 10.35 by 10.35 Å at 120° (0.93 nm²) that is 32.5 Å high.", "dft": "Plane-wave PAW DFT, with a cutoff of 540 eV (around which the plane waves fade out), a 3×3 mesh of k-points shifted from Γ by 0.5 and 0.5 of a step, Gaussian smearing of 0.2 eV and a dipole correction. Each gas is one molecule in a box, at the same cutoff. Structures were converged on r²SCAN+rVV10's own forces, to 0.03 eV/Å unless a doubt says otherwise, by our optimiser, in which a learned potential only chooses the next point. Each energy is then a single point with a search for lower electronic states, magnetic ones included. The values in optB88-vdW, rev-vdW-DF2 and RPBE are such single points on r²SCAN+rVV10's structures, and not those methods' own minima or saddles. RPBE has no dispersion term, so can put a state that dispersion binds, as it does a large adsorbed molecule, far too high.", "search_for_poses": "Poses of the whole molecule were proposed by the learned potential PET-MAD-S 1.6.0 and another learned potential, from 240 starts and by brief heating. DFT relaxed 6 of the lowest. The bound state is the lowest that stayed whole, of those and of the reactions' own starts, and a lower one may exist.", "search_for_reactions": "The sorts of reaction were chosen by rule, from the molecule's groups and the face's sites. Each was searched with the potential PET-MAD (PET-MAD-S 1.6, learned from r²SCAN without spin), with D3(BJ) added, from many docked starts at a few sites of each kind and from the lowest poses, by climbing from half-made bonds and by driving them. DFT followed the likeliest paths of the likeliest sorts, going by their tops and by how firmly their products are held. A product is its own path's, and a lower one may lie at another site. A saddle has a negative curvature in DFT, and was followed down on both sides. No barrier was searched for between the gas, the bound state and a path's own start. A lower path, or another reaction altogether, may exist.", "warnings": "The optimiser's points go through the program's interface for dynamics, which can warn of a trajectory's energy whenever the search jumps to an unrelated structure. A real change of electronic state at a given structure shows against its single point, and is then listed as a doubt.", "states": "All of these are r²SCAN+rVV10's, unless a key names another method. An atom's number is its place in the cell, and a bonded neighbour is any atom within about 1.3 times the sum of the covalent radii, which at a saddle can be a mere contact. Energies count from the surface before the step, with any arriving gas far away. An imaginary wavenumber is from DFT's curvature along a direction that the optimiser's model gave, so its size is a lower limit. Where a molecule has no bound empty level, its LUMO is a state of its box. A d band's centre is taken from 10 eV below the Fermi level to 5 eV above. The dipole is the whole cell's, and is positive where its positive end is on top. Lists of vibrations hold the other atoms still, and so can give a smaller imaginary one. Positions are those of the molecule and the atoms that hold it, with the vacuum along +z."}, "known_errors": ["This method's transition states missed our check against measurements: r²SCAN+rVV10 put 18 of 19, mostly of small molecules on silicon and metals, lower against the gas than experiments do, and was off by 0.38 eV on average (76% of their mean size, or 3.7 decades in a rate at 250 °C), and rev-vdW-DF2 by 0.30 eV (59%). A second check judged r²SCAN+rVV10's mean errors by pass marks that we fixed beforehand. Its measurements are mostly of small molecules, and its desorptions mostly of weakly bound ones, near 200 K. The 55 free-energy barriers to desorption from metals were 22% off, mostly too high, which passes, but is no better than guessing one value for all (rev-vdW-DF2 was 30% off, mostly too low, and misses). Without Au and Ag r²SCAN+rVV10's error is 32%, which would miss. The 31 on bare oxides and graphite were 18% off, which passes (rev-vdW-DF2 was 29% off, and misses). The 20 prefactors of desorption were 1.5 decades off, mostly too high, which only just passes, but is no better than guessing one value for all. The 16 free-energy barriers to a first reaction on metals were 26% off, mostly too low, which misses (rev-vdW-DF2 was 26% off, mostly too low, and misses). The 14 free-energy barriers to a layer's decomposition on metals were 51% off, mostly too high, which misses, and is no better than guessing one value for all (rev-vdW-DF2 was 50% off, and misses). The worst was four times too high, in a perfect layer that left its fragments no free site, and 3 more layers gave no value. The 10 chances that a precursor reacts at a collision were 4.2 decades off, too high in 8, which misses, and is no better than guessing one value for all (rev-vdW-DF2 was 4.0 decades off, too high in 8, and misses). About half of those references are our estimates from the dose that saturates a face, whereas the calculation is for its best site. The 12 chances that H₂ or CH₄ reacts at a collision with a metal were 1.6 decades off, too high in 12, which passes (rev-vdW-DF2 was 1.0 decades off, too high in 10, and passes). The 43 full layers' densities were 27% off, which misses. On metals the outcome was right for 42 of 43 molecules that react on heating, and 18 of 27 that leave whole, which misses. Another 5 of its slowest cases hadn't ended. No rate was checked for a precursor of Mo, Ru or Hf, on a native oxide, or for any precursor on a layer.", "In r²SCAN+rVV10, 39 bound states moved by 0.02 eV on average (1% of the binding), and by 0.2 eV at most. The tops of 34 fastest reactions moved by 0.11 eV (11% of the barrier): four were lower by 0.1 to 0.5 eV, and three were higher, the worst by 0.8 and 1.2 eV. Once a slower reaction's top fell by 0.5 eV, which made it the fastest. Both searches share their potentials and their rules for sites, so they can miss the same path.", "Outside the rates, energies are electronic ones, extrapolated to no smearing, with no zero-point, thermal or entropy terms and no spin–orbit coupling. They hold for this slab and coverage, and the slab's size wasn't varied for this case.", "The face is one ideal slab, without steps, defects or impurities other than any that its description names, and it carries one such molecule in each cell.", "These are calculated steps on ideal slabs, and no forecast of whether or where a film grows, even where the methods agree. A rule that we built on such steps called 22 of 50 published cases of selective deposition rightly (44%), where always saying “no selectivity” gets 25.", "Our oxidised TiN ends in a closed, ordered layer, in which each O is bonded to three Ti, with no terminal OH or open Ti. In r²SCAN+rVV10 at 250 °C, eight inhibitors reacted 3 to 26 decades more slowly on it than on our amorphous TiO₂, so a real, disordered oxide on TiN may be far more reactive."], "doubts": ["The full, ordered layer is an idealised ending.", "Some of these results are doubtful; see the notes after them."], "binding": {"value": {"quantity": "adsorption energy, which is negative where it binds. With its sign turned it's the barrier to desorption, if none lies in the way of adsorption", "eV": {"r²SCAN+rVV10": -1.91, "optB88-vdW": -1.99, "rev-vdW-DF2": -1.5, "RPBE": -0.42}, "agreement": "The slab's 3 methods with dispersion agree on the sign, and span 0.49 eV, or 26% of r²SCAN+rVV10's value. RPBE, without dispersion, has the same sign as r²SCAN+rVV10."}, "relaxed_poses_above_the_lowest_in_r²SCAN+rVV10_eV": "0.00, 0.03, 0.03, 0.35, 0.35, 0.76. These are the relaxations' own energies, before any search for a lower magnetic state.", "held_by": "1 bond between its O and the face's Ti, 1 bond between its N and the face's Ti, 3 hydrogen bonds between its O and the face's H and 1 hydrogen bond between its N and the face's H", "shortest_distances_Å": {"its O to the face's Ti": 1.9, "its N to the face's Ti": 2.03, "its O to the face's H": 1.66}, "its_most_stretched_bond": "N–O, by 16%", "states": {"the surface alone": {"bonded_neighbours_Å": {"Ti73": "O99 1.97, O98 1.97, O85 2.13, N70 2.03, N72 2.12, N61 2.12"}, "bader_charges_e": {"Ti73": 1.99}, "work_function_eV": 3.53, "d_band_centres_from_the_fermi_level_eV": {"Ti73": 0.62}, "dipole_e_Å": 1.23}, "the free molecule": {"bonded_neighbours_Å": {"Hf113": "8 O at 2.18 to 2.18, N119 2.62, N127 2.62, N115 2.62, N123 2.62", "N127": "O128 1.18, O129 1.29, O126 1.30, Hf113 2.62", "O128": "N127 1.18"}, "bader_charges_e": {"Hf113": 2.7, "N127": 0.92, "O128": -0.37}, "homo_lumo_gap_eV": {"r²SCAN+rVV10": 4.41}}, "the bound molecule": {"bonded_neighbours_Å": {"Ti73": "O98 1.80, O99 1.85, O128 1.90, O85 2.05, N127 2.03", "Hf113": "8 O at 2.08 to 2.30, N119 2.63, N127 2.63, N115 2.66, N123 2.67", "N127": "O126 1.37, O128 1.38, O129 1.41, Ti73 2.03, Hf113 2.63", "O128": "N127 1.38, Ti73 1.90"}, "bader_charges_e": {"Ti73": 2.21, "Hf113": 2.68, "N127": 0.36, "O128": -0.64, "sum over the atoms from the gas": -1.22}, "work_function_eV": 5.41, "dipole_e_Å": 0.26}}, "vibrations": {"method": "r²SCAN+rVV10, harmonic, with imaginary wavenumbers written as negative", "moving_atoms": "H3HfN4O12", "zero_point_energy_less_the_reactants_eV": 0.0, "wavenumbers_per_cm": [3449, 3322, 2907, 1691, 1594, 1565, 1303, 1290, 1219, 1058, 1052, 1047, 1018, 1006, 954, 948, 909, 903, 813, 806, 802, 800, 794, 782, 780, 777, 751, 721, 711, 710, 704, 663, 554, 447, 391, 382, 331, 310, 303, 300, 267, 249, 243, 223, 201, 194, 170, 159, 153, 114, 107, 98, 88, 80, 68, 63, 47, 44, 29, 22]}, "positions_Å": "Ti73 5.83 7.46 16.14; O85 7.81 7.48 15.63; O98 5.15 5.98 15.36; O99 5.18 8.99 15.33; Hf113 2.37 8.39 19.03; O114 2.31 10.62 19.37; N115 1.69 10.85 18.28; O116 1.31 11.94 17.94; O117 1.47 9.80 17.58; O118 2.18 6.68 20.40; N119 2.50 7.36 21.44; O120 2.56 6.93 22.54; O121 2.76 8.61 21.15; O122 0.14 8.58 19.55; N123 -0.20 7.85 18.56; O124 -1.35 7.72 18.20; O125 0.78 7.28 17.97; O126 4.30 8.91 18.44; N127 4.54 7.80 17.67; O128 5.70 7.14 18.01; O129 3.39 7.01 17.82"}, "reactions": [{"sort": "exchange of its NO₃ with the face's O–H", "equation": "O–H* + Hf(NO₃)₄ → O–Hf(NO₃)₃* + HNO₃", "reacting_bonds": {"where_the_path's_search_began": "at an O atom bonded to three Ti, with the proton of a neighbour, an OH bonded to three Ti", "bonds_to_form": ["H94–O114", "Hf113–O95"], "bonds_to_break": ["O93–H94"], "bonds_free_to_break_or_stay": ["Hf113–O114", "Hf113–O117"]}, "outcome": "One saddle was found on the path. Another proposed path has a saddle 0.25 eV lower in r²SCAN+rVV10, but was passed over, as its product was poorer or its other stages higher or not found. DFT relaxed another start at this site to a minimum with the by-product still adsorbed, and that gives the products on the surface. No way to it was joined. The by-product was then taken away and the rest relaxed by DFT, with no saddle for its leaving searched for.", "doubts": ["Some of these results are doubtful; see the notes after them."], "values": [{"quantity": "barrier, from the bound molecule to the highest saddle", "eV": {"r²SCAN+rVV10": 1.24, "optB88-vdW": 1.31, "rev-vdW-DF2": 1.18, "RPBE": 2.17}, "agreement": "The slab's 3 methods with dispersion span 0.13 eV, or 10% of r²SCAN+rVV10's value."}, {"quantity": "energy of the highest saddle, from the reactants apart", "eV": {"r²SCAN+rVV10": -0.67, "optB88-vdW": -0.68, "rev-vdW-DF2": -0.32, "RPBE": 1.76}, "agreement": "The slab's 3 methods with dispersion agree on the sign, and span 0.36 eV, or 54% of r²SCAN+rVV10's value. RPBE, without dispersion, has the opposite sign to r²SCAN+rVV10."}, {"quantity": "reaction energy with all the products on the surface, from the reactants apart", "eV": {"r²SCAN+rVV10": -1.53, "optB88-vdW": -1.59, "rev-vdW-DF2": -1.25, "RPBE": 0.57}, "agreement": "The slab's 3 methods with dispersion agree on the sign, and span 0.34 eV, or 22% of r²SCAN+rVV10's value. RPBE, without dispersion, has the opposite sign to r²SCAN+rVV10."}, {"quantity": "reaction energy with the by-product in the gas, from the reactants apart", "eV": {"r²SCAN+rVV10": -0.86, "optB88-vdW": -0.92, "rev-vdW-DF2": -0.71, "RPBE": 0.56}, "agreement": "The slab's 3 methods with dispersion agree on the sign, and span 0.21 eV, or 24% of r²SCAN+rVV10's value. RPBE, without dispersion, has the opposite sign to r²SCAN+rVV10."}, {"quantity": "desorption energy of the by-product, which includes the surface's relaxation afterwards, with no barrier searched for", "eV": {"r²SCAN+rVV10": 0.67, "optB88-vdW": 0.67, "rev-vdW-DF2": 0.55, "RPBE": -0.01}, "agreement": "The slab's 3 methods with dispersion agree on the sign, and span 0.12 eV, or 18% of r²SCAN+rVV10's value."}], "states": [{"state": "the path's start", "is": "a minimum", "energy_eV": -1.55, "lengths_Å": {"H94–O114": 1.97, "Hf113–O95": 2.23, "O93–H94": 0.97, "Hf113–O114": 2.28, "Hf113–O117": 2.28}, "bonded_neighbours_Å": {"O93": "H94 0.97, Ti82 2.10, Ti83 2.11, Ti79 2.12", "H94": "O93 0.97", "O95": "Ti75 2.12, Ti83 2.12, Ti80 2.13, Hf113 2.23", "Hf113": "9 O at 2.22 to 2.29, N127 2.68, N123 2.72, N119 2.72, N115 2.73", "O114": "N115 1.29, Hf113 2.28", "O117": "N115 1.29, Hf113 2.28"}, "bader_charges_e": {"O93": -1.33, "H94": 0.65, "O95": -1.36, "Hf113": 2.71, "O114": -0.63, "O117": -0.63, "sum over the atoms from the gas": -0.15}, "work_function_eV": 5.64, "dipole_e_Å": 0.15}, {"state": "the saddle", "is": "a saddle", "energy_eV": -0.67, "lengths_Å": {"H94–O114": 0.98, "Hf113–O95": 2.1, "O93–H94": 2.25, "Hf113–O114": 2.64, "Hf113–O117": 2.38}, "angles_deg": {"O93–H94–O114": 110, "Hf113–O114–H94": 142, "O114–Hf113–O95": 86, "O117–Hf113–O95": 85}, "imaginary_wavenumber_per_cm": 126, "bonded_neighbours_Å": {"O93": "Ti82 1.95, Ti83 1.99, Ti79 2.00", "H94": "O114 0.98", "O95": "Hf113 2.10, Ti80 2.16, Ti75 2.17, Ti83 2.17", "Hf113": "9 O at 2.10 to 2.64, N119 2.67, N123 2.67, N127 2.70", "O114": "H94 0.98, N115 1.40, Hf113 2.64", "O117": "N115 1.24, Hf113 2.38"}, "bader_charges_e": {"O93": -1.24, "H94": 0.65, "O95": -1.37, "Hf113": 2.71, "O114": -0.72, "O117": -0.55}, "work_function_eV": 5.04, "dipole_e_Å": 0.45}, {"state": "the path's end", "is": "a minimum", "energy_eV": -0.76, "lengths_Å": {"H94–O114": 1.0, "Hf113–O95": 2.11, "O93–H94": 2.86, "Hf113–O114": 3.33, "Hf113–O117": 2.26}, "bonded_neighbours_Å": {"O93": "Ti82 1.93, Ti83 1.98, Ti79 1.98", "H94": "O114 1.00", "O95": "Hf113 2.11, Ti80 2.16, Ti83 2.17, Ti75 2.17", "Hf113": "8 O at 2.11 to 2.26, N119 2.64, N123 2.66, N127 2.70", "O114": "H94 1.00, N115 1.36", "O117": "N115 1.25, Hf113 2.26"}, "bader_charges_e": {"O93": -1.21, "H94": 0.65, "O95": -1.37, "Hf113": 2.71, "O114": -0.66, "O117": -0.59}, "work_function_eV": 4.98, "dipole_e_Å": 0.48, "other_bonds_since_the_reactants": "Hf113–N115 parted"}, {"state": "the leaving gas", "is": "a molecule of NHO₃", "lengths_Å": {"H94–O114": 0.97}, "bonded_neighbours_Å": {"H94": "O114 0.97", "O114": "H94 0.97, N115 1.42", "O117": "N115 1.19"}, "bader_charges_e": {"H94": 0.6, "O114": -0.68, "O117": -0.4}, "homo_lumo_gap_eV": {"r²SCAN+rVV10": 5.13}}, {"state": "the products together on the surface", "bonded_neighbours_Å": {"O93": "Ti83 2.03, Ti79 2.05, Ti82 2.10, Hf113 2.20", "H94": "O114 0.98", "O95": "Ti80 2.03, Ti83 2.03, Ti75 2.11, Hf113 2.24", "Hf113": "9 O at 2.19 to 2.37, N119 2.66, N127 2.66, N123 2.74", "O114": "H94 0.98, N115 1.39", "O117": "N115 1.22"}, "bader_charges_e": {"O93": -1.31, "H94": 0.64, "O95": -1.32, "Hf113": 2.71, "O114": -0.68, "O117": -0.48}, "work_function_eV": 5.4, "dipole_e_Å": 0.27}, {"state": "the product without its by-product", "bonded_neighbours_Å": {"O93": "Ti83 2.02, Ti79 2.03, Ti82 2.12, Hf113 2.26", "O95": "Ti80 2.02, Ti83 2.03, Ti75 2.10, Hf113 2.23", "Hf113": "9 O at 2.17 to 2.36, N119 2.65, N127 2.66, N123 2.74"}, "bader_charges_e": {"O93": -1.31, "O95": -1.32, "Hf113": 2.71}, "work_function_eV": 5.47, "dipole_e_Å": 0.23}], "vibrations_at_its_top": {"method": "r²SCAN+rVV10, harmonic, with imaginary wavenumbers written as negative", "moving_atoms": "H2HfN4O14", "zero_point_energy_less_the_reactants_eV": 0.0, "wavenumbers_per_cm": [3629, 3498, 1711, 1679, 1663, 1651, 1296, 1271, 1241, 1236, 1187, 1049, 1042, 1028, 873, 804, 802, 787, 785, 781, 778, 735, 715, 709, 700, 694, 609, 563, 556, 491, 484, 421, 407, 346, 332, 326, 316, 297, 290, 281, 273, 265, 262, 243, 234, 207, 177, 164, 153, 152, 141, 131, 118, 106, 105, 99, 93, 84, 56, 41, 36, 33, -134]}, "positions_Å": {"the saddle": "Ti75 3.39 11.94 14.25; Ti79 0.85 7.47 14.23; Ti80 0.89 10.40 14.25; Ti82 3.45 5.99 14.34; Ti83 3.45 8.94 14.28; O93 2.56 7.45 15.26; H94 1.15 7.43 17.01; O95 2.58 10.44 15.59; Hf113 2.70 10.45 17.69; O114 1.29 8.22 17.57; N115 0.09 8.94 17.64; O116 -0.94 8.38 17.78; O117 0.34 10.15 17.63; O118 4.91 10.37 17.54; N119 5.01 9.12 17.84; O120 6.03 8.54 17.96; O121 3.84 8.59 18.02; O122 1.51 12.31 18.00; N123 2.52 13.11 17.86; O124 2.46 14.29 18.00; O125 3.59 12.47 17.57; O126 1.81 9.75 19.62; N127 2.67 10.33 20.38; O128 2.66 10.26 21.57; O129 3.54 10.99 19.70", "the product without its by-product": "Ti75 3.37 11.92 14.24; Ti79 0.84 7.43 14.22; Ti80 0.87 10.42 14.15; Ti82 3.44 6.00 14.33; Ti83 3.50 8.96 14.20; O93 2.52 7.62 15.35; O95 2.52 10.33 15.32; Hf113 1.79 9.01 16.97; O118 2.15 8.79 19.16; N119 3.27 8.19 19.00; O120 3.97 7.82 19.89; O121 3.57 8.02 17.75; O122 1.09 11.02 17.61; N123 2.25 11.55 17.89; O124 2.37 12.69 18.23; O125 3.21 10.73 17.76; O126 0.91 7.05 17.50; N127 -0.23 7.53 17.84; O128 -1.21 6.85 18.02; O129 -0.23 8.80 17.93"}, "notes_on_the_results": {"doubts": ["Another proposed path, which might be lower, came to nothing in DFT. The path has a hump, at which no saddle was found."]}}], "rates": {"about": "Rates are by transition-state theory, from each named method's energies on r²SCAN+rVV10's structures, with a value for each temperature. The spread is the range of the methods' logarithms. rev-vdW-DF2 and optB88-vdW are close kin, so their agreement shows little. Gases are ideal, with their translation, rigid rotation, symmetry number and spin. Calculated vibrations are r²SCAN+rVV10's harmonic ones, of the whole molecule and of the surface's light atoms that it engages. A small imaginary one counts as real, and any under 50 cm⁻¹ is raised to that. Every site is taken to cover 0.2 nm², to match the calculated one, to ignore its neighbours and to trap each molecule that strikes it while it's empty. Desorption follows from that by detailed balance. “At once” marks a constant over kT/h, about 10¹³ s⁻¹, where this theory fails and no spread is given. A reaction's rate is how fast an unreacted site is converted for good, if that were its only reaction. A product can fall back until its by-product leaves, or until a further step uses it up, which is assumed to take a second. Only the time that a site spends unreacted is counted, so a rate can exceed that step's. The rate includes the wait for a molecule, so it can't exceed the collisions, and methods that all reach that limit may still differ on the barrier. Tunnelling, other conformers and a weakly bound molecule's free gliding are left out, so the spread isn't the whole error. These are single steps on an ideal face, and not rates of growth.", "celsius": [150, 250, 350, 450], "gas_pressure_Pa": 10, "log10_collisions_with_a_site_per_second": [4.1, 4.0, 4.0, 4.0], "the_whole_molecule": {"vibrations": "calculated", "entropy_of_adsorption_J_per_mol_K_at_250_C_and_1_bar": -238, "desorption": {"log10_prefactor_per_second_at_250_C": 20.2, "arrhenius_activation_energy_eV_at_250_C": {"r²SCAN+rVV10": 1.88, "rev-vdW-DF2": 1.46, "optB88-vdW": 1.96}, "log10_rate_constant_per_second": {"r²SCAN+rVV10": [-2.1, 2.2, 5.0, 7.1], "rev-vdW-DF2": [2.8, 6.2, 8.4, 10.0], "optB88-vdW": [-3.1, 1.4, 4.4, 6.6], "spread": [5.9, 4.8, 4.0, 3.4]}}, "log10_share_of_sites_taken_if_it_did_not_react": {"r²SCAN+rVV10": [0.0, 0.0, -1.1, -3.1], "rev-vdW-DF2": [0.0, -2.1, -4.4, -6.0], "optB88-vdW": [0.0, 0.0, -0.5, -2.6], "spread": [0.0, 2.1, 3.9, 3.4]}}, "reactions": [{"equation": "O–H* + Hf(NO₃)₄ → O–Hf(NO₃)₃* + HNO₃", "vibrations": "calculated", "over_its_transition_state_from_the_bound_molecule": {"log10_prefactor_per_second_at_250_C": 13.7, "arrhenius_activation_energy_eV_at_250_C": {"r²SCAN+rVV10": 1.31, "rev-vdW-DF2": 1.24, "optB88-vdW": 1.37}, "log10_rate_constant_per_second": {"r²SCAN+rVV10": [-1.8, 1.2, 3.2, 4.6], "rev-vdW-DF2": [-1.0, 1.8, 3.7, 5.1], "optB88-vdW": [-2.6, 0.5, 2.7, 4.2], "spread": [1.6, 1.3, 1.0, 0.9]}}, "log10_reverse_rate_constant_per_second": {"r²SCAN+rVV10": [2.3, 4.2, 5.5, 6.5], "rev-vdW-DF2": [1.4, 3.5, 4.9, 5.9], "optB88-vdW": [1.8, 3.8, 5.2, 6.2], "spread": [0.9, 0.7, 0.6, 0.6]}, "desorption_of_its_by_product": {"log10_prefactor_per_second_at_250_C": 16.6, "arrhenius_activation_energy_eV_at_250_C": {"r²SCAN+rVV10": 0.56, "rev-vdW-DF2": 0.44, "optB88-vdW": 0.56}, "log10_rate_constant_per_second": {"r²SCAN+rVV10": [9.8, 11.1, 12.0, 12.6], "rev-vdW-DF2": [11.3, 12.3, 13.0, "at once"], "optB88-vdW": [9.8, 11.1, 12.0, 12.6], "spread": [1.5, 1.2, 1.0, null]}}, "log10_chance_that_a_colliding_molecule_reacts_before_it_leaves": {"r²SCAN+rVV10": [-0.2, -1.1, -1.9, -2.5], "rev-vdW-DF2": [-3.9, -4.4, -4.7, -4.9], "optB88-vdW": [-0.1, -0.9, -1.8, -2.4], "spread": [3.8, 3.5, 2.9, 2.5]}, "log10_rate_per_site_per_second": {"r²SCAN+rVV10": [-1.8, 1.1, 2.1, 1.5], "rev-vdW-DF2": [-1.1, -0.3, -0.7, -0.9], "optB88-vdW": [-2.6, 0.5, 2.1, 1.6], "spread": [1.5, 1.4, 2.8, 2.5]}}]}, "notes_on_the_results": {"doubts": ["The face has rearranged under the bound molecule, in that 3 of its Ti–N bonds parted. The binding includes that, and no barrier to it was searched for."]}, "run_times": ["placing of the adsorbate's starts, by geometry alone: 4 s on 4 vCPUs (Intel Xeon).", "relaxations with a learned potential, and not DFT, 2 runs (129 atoms): 3 to 48 s each on one shared H100.", "anneals by molecular dynamics, and relaxations with a learned potential, and not DFT, 2 runs (124 to 129 atoms): 35 to 82 s each on one shared H100.", "search for poses with the learned potential PET-MAD-S 1.6.0 and D3 (129 atoms): 1,079 s on 16 vCPUs (AMD EPYC).", "r²SCAN+rVV10 relaxation, with the learned potential PET-MAD choosing the steps, 13 runs (112 to 129 atoms): 139 to 1,059 s each on 16 vCPUs (AMD EPYC, Intel Xeon).", "r²SCAN+rVV10 single point, with a search for lower electronic states, 11 runs (112 to 129 atoms): 655 to 3,340 s each on 16 vCPUs (AMD EPYC, Intel Xeon).", "r²SCAN+rVV10 relaxation of a molecule in the DFT code, with the learned potential PET-MAD choosing the steps (17 atoms): 43 s on 16 vCPUs (AMD EPYC).", "r²SCAN+rVV10 single point of a molecule in the DFT code, with a search for lower electronic states (17 atoms): 58 s on 16 vCPUs (AMD EPYC).", "search for the step's paths with the learned potential PET-MAD and D3(BJ) (129 atoms): 2,532 s on 32 vCPUs (AMD EPYC).", "r²SCAN+rVV10 search for saddles and their ends in the DFT code, with the learned potential PET-MAD choosing the steps (129 atoms): 9,970 s on 32 vCPUs (AMD EPYC).", "r²SCAN+rVV10 relaxation of a molecule in the DFT code, with the learned potential PET-MAD choosing the steps (5 atoms): 21 s on 8 vCPUs (AMD EPYC).", "r²SCAN+rVV10 single point of a molecule in the DFT code, with a search for lower electronic states (5 atoms): 42 s on 8 vCPUs (Intel Xeon).", "rev-vdW-DF2 single point, with a search for lower electronic states, 5 runs (112 to 129 atoms): 385 to 737 s each on 16 vCPUs (AMD EPYC, Intel Xeon).", "optB88-vdW single point, with a search for lower electronic states, 5 runs (112 to 129 atoms): 299 to 631 s each on 16 vCPUs (AMD EPYC, Intel Xeon).", "RPBE single point, with a search for lower electronic states, 5 runs (112 to 129 atoms): 316 to 1,515 s each on 16 vCPUs (AMD EPYC, Intel Xeon).", "rev-vdW-DF2 single point of a molecule in the DFT code, with a search for lower electronic states (17 atoms): 25 s on 16 vCPUs (AMD EPYC).", "optB88-vdW single point of a molecule in the DFT code, with a search for lower electronic states (17 atoms): 22 s on 16 vCPUs (AMD EPYC).", "RPBE single point of a molecule in the DFT code, with a search for lower electronic states (17 atoms): 14 s on 16 vCPUs (AMD EPYC).", "rev-vdW-DF2 single point of a molecule in the DFT code, with a search for lower electronic states (5 atoms): 24 s on 8 vCPUs (Intel Xeon).", "optB88-vdW single point of a molecule in the DFT code, with a search for lower electronic states (5 atoms): 24 s on 8 vCPUs (Intel Xeon).", "RPBE single point of a molecule in the DFT code, with a search for lower electronic states (5 atoms): 16 s on 8 vCPUs (Intel Xeon).", "rev-vdW-DF2 single points on 4 structures in the DFT code, with a search for lower electronic states (129 atoms): 3,197 s on 16 vCPUs (Intel Xeon).", "optB88-vdW single points on 4 structures in the DFT code, with a search for lower electronic states (129 atoms): 2,162 s on 16 vCPUs (AMD EPYC).", "RPBE single points on 4 structures in the DFT code, with a search for lower electronic states (129 atoms): 1,665 s on 16 vCPUs (AMD EPYC).", "r²SCAN+rVV10 force constants by finite differences in the DFT code, 36 runs (17 to 129 atoms): 799 to 5,262 s each on 16 vCPUs (AMD EPYC, Intel Xeon).", "r²SCAN+rVV10 force constants by finite differences in the DFT code (5 atoms): 89 s on 8 vCPUs (AMD EPYC)."]}